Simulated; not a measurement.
{"formula": "Li2AtBr", "space_group": "P3m1", "property": "effective masses", "method": {"name": "r²SCAN+rVV10 without spin–orbit coupling or phonons, as the bare bands' conductivity masses, averaged over each edge's carriers at 300 K", "program": "The DFT code and BoltzTraP2 26.3.1", "known_error": "Without spin–orbit coupling, masses in compounds of Tl, Pb, Bi, Po or At can be far off, and in our tests on two lead chalcogenides were about four times the measured ones or more."}, "notes": ["A carrier's mass is the harmonic mean over directions.", "The distance to the next band is the least at one k-point, among the states within 0.1 eV of the edge.", "Spin–orbit coupling on its heavy atoms can change the masses markedly.", "Spin–orbit coupling splits a degenerate valence top, and can make the holes' density-of-states mass lighter.", "The remaining notes are on the crystal's structure and ground state.", "Nearly all the compounds of At from which the hull is built are copies of like elements' compounds, so a missing competing phase is likelier than usual.", "Spin–orbit coupling, left out unless a result names it, is strong in At. In our r²SCAN tests it raised four astatides' formation energies by 0.2 eV per At atom, lowered KAtF₄'s by as much, and narrowed the astatides' gaps by up to 0.9 eV.", "The gap in r²SCAN+rVV10 is typically 20 to 30% too narrow, by our tests.", "With spin–orbit coupling a gap in r²SCAN+rVV10 is usually too narrow, so it needn't be nearer the real one than the gap without."], "values": {"electron_mass_mₑ": 0.34, "electron_masses_by_direction_mₑ": {"in the ab plane": 0.35, "along c": 0.32}, "electron_density_of_states_mass_mₑ": 0.33, "effective_density_of_conduction_states_at_300_K_per_cm3": 4.8e+18, "conduction_bottom_at": "Γ", "distance_to_the_next_conduction_band_eV": 1.84, "hole_mass_mₑ": 1.3, "hole_masses_by_direction_mₑ": {"in the ab plane": 0.89, "along c": 48}, "hole_density_of_states_mass_mₑ": 3.7, "effective_density_of_valence_states_at_300_K_per_cm3": 1.8e+20, "valence_top_at": "Γ", "distance_to_the_next_valence_band_eV": 0.0}, "structure": {"cell": {"a": 4.402, "c": 7.09}, "sites": [["Li", "1a", 0, 0, 0], ["Li", "1b", "1/3", "2/3", 0.4326], ["At", "1a", 0, 0, 0.5919], ["Br", "1b", "1/3", "2/3", 0.0816]], "relaxed_in": "r²SCAN+rVV10", "starting_structure": "a guess, made by putting other elements into another crystal's structure, with its cell estimated from like compounds, by learned potentials and a fit to DFT's volumes"}, "ground_state": {"method": "r²SCAN+rVV10", "program": "dft", "energy_above_hull_meV_per_atom": 34, "magnetic_order": "none"}, "notes_on_the_results": {"notes": ["Two bands meet at the valence top, to within 5 meV."]}, "run_times": {"this_property": ["r²SCAN+rVV10 single point with band energies, 6 runs (4 atoms, 100 k-points): from 12 s (bands at 54 k-points) to 49 s (bands at 320 k-points) on 4 vCPUs (Intel Xeon), summing to 3.1 min.", "BoltzTraP2, band interpolation and Boltzmann transport (4 atoms, 3 bands, 597 irreducible k-points): 29 s on 4 vCPUs (Intel Xeon).", "Together these used 15 vCPU-minutes."]}}